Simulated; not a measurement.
{"formula": "Mg2TaPt9", "space_group": "P4/mmm", "property": "optical response and colour of a metal", "method": {"name": "r²SCAN", "program": "dft", "known_error": "In our tests on 21 metals, its reflectance near 633 nm missed the measured one by 4 percentage points in the median, but by 19 to 28 in copper, TiN and AuAl₂, and in an earlier test by 38 in VN."}, "notes": ["The spectrum is that of independent particles, without local fields or spin–orbit coupling. The free electrons' damping isn't calculated, but taken as 0.1 eV. The transitions between bands are smeared by 0.1 eV, and their lifetimes, which would smooth peaks and dips, are left out.", "A reflectance is a flat surface's at normal incidence, and the colour is that of its mirror reflection in daylight. They and ε are means over polarisations. The film is free-standing and has that mean ε, and the sunlight is AM1.5G. The sphere is far smaller than the wavelength, and a value for a range is a mean over photon energy.", "The lowest plasmon is taken as the first energy at which ε₁ rises through zero with an ε₂ under 2, or under 5 if that zero is sharp. The strongest peak of energy loss can lie far higher. Over 8 eV ε₁ often grazes zero, so the plasmon can be many eV wide, and another zero could have counted. Its energy hasn't been tested against measurement."], "structure": {"cell": {"a": 3.944, "c": 11.799}, "sites": [["Mg", "2g", 0, 0, 0.338], ["Ta", "1a", 0, 0, 0], ["Pt", "1c", 0.5, 0.5, 0], ["Pt", "2e", 0, 0.5, 0.5], ["Pt", "2h", 0.5, 0.5, 0.333], ["Pt", "4i", 0, 0.5, 0.1642]], "relaxed_in": "r²SCAN", "starting_structure": "a calculated one from the Alexandria database"}, "values": {"unscreened_plasma_energy_of_free_electrons_eV": 4.17, "least_unscreened_plasma_energy_over_polarisations_eV": 3.72, "polarisation_of_plasmon_and_onset": "across c", "lowest_plasmon_eV": 21.78, "interband_onset_eV": null, "reflectance_percent": {"450 nm": 65, "550 nm": 66, "633 nm": 62, "650 nm": 60}, "permittivity_at_633_nm": {"ε1": 12, "ε2": 42}, "interband_ε2": {"0.5 eV": 29, "0.75 eV": 32, "1 eV": 37, "1.25 eV": 33, "1.5 eV": 28, "2 eV": 42, "3 eV": 17, "5 eV": 6.8}, "colour_CIELAB": {"L*": 84, "a*": -3, "b*": 0, "C*": 3}, "sunlight_absorbed_by_an_opaque_piece_percent": 39, "daylight_through_a_10_nm_film_percent": 10, "width_of_hyperbolic_range_eV": 0.0, "absorption_of_a_small_sphere_in_water_um2_per_um3": {"400 to 700 nm": 9.3, "700 to 1350 nm": 3.7}, "mean_interband_ε2_from_800_to_2500_nm": 32}, "ground_state": {"method": "r²SCAN", "program": "dft", "energy_above_hull_meV_per_atom": 6, "magnetic_order": "none"}, "notes_on_the_results": {"notes": ["The free electrons' plasma energy is 4.17 eV (4.4 across c and 3.7 along c). The plasmon is given for light polarised across c, where the crystal conducts best. That polarisation's ε₁ first rises through zero at 0.75 eV, but with an ε₂ of 35 that is too damped to count as a plasmon. The lowest zero that is sharp, or has little loss, is the plasmon at 21.78 eV.", "Up to 8 eV, the mean ε₂ of the transitions between bands has local peaks of 37 at 1.0 eV and 43 at 2.1 eV. For light polarised across c, the ε₂ of the transitions between bands is already over 1 at 0.3 eV, the lowest energy that is looked at, so no onset is given. A clear window, in which it stays under 1 just above the plasmon, is looked for only where the plasmon lies under 5 eV.", "The absorption of a small sphere of it in water has no strong, clear peak between 0.5 and 5 eV, but rises to 77 μm² per μm³ by 5 eV. The sphere's plasmon needs ε₁ near −3.5 and a small ε₂.", "From 0.63 eV to 0.75 eV, ε₁ is negative for one polarisation and positive for another. But to count as hyperbolic it has to be larger in size than ε₂ in both, and no such range is 0.05 eV wide. Within that stretch it comes nearest at 0.69 eV, where ε is −6.1 + 34i across c and 7.4 + 37i along c."]}, "run_times": {"this_property": ["r²SCAN single point with independent-particle optics (12 atoms, 324 k-points, 162-point k-mesh for the optics, 205 bands, k·p interpolation between the k-points): 3.0 min on 4 vCPUs (Intel Xeon)."]}}